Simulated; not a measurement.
{"formula": "SrMgAg4In2", "space_group": "R-3m", "property": "Bader charges", "method": {"name": "r²SCAN, with Bader's analysis of the density", "program": "our DFT code", "known_error": "In our tests on over 100 crystals, our DFT code's and VASP's mean charges of an element differed by 0.01 e in the median, and by about 0.3 e at most, in perchlorates, where our DFT code's match a calculation with all the electrons."}, "notes": ["Sites are numbered by element in the order of the structure's list, and are given only where an element's atoms differ by 0.05 e or more.", "A Bader charge is not an oxidation state: in a salt it's usually smaller, and in an alloy it also counts how the atoms share the space.", "Our own script averages the atoms' charges, and gives any maximum of the density on a bond between two like atoms of a non-metal or metalloid to those atoms.", "Electrons between the atoms, as in an electride, count as an atom's unless the density has a maximum there."], "structure": {"cell": {"a": 4.73, "c": 27.615}, "sites": [["Sr", "3a", 0, 0, 0], ["Mg", "3b", 0, 0, 0.5], ["Ag", "6c", 0, 0, 0.1348], ["Ag", "6c", 0, 0, 0.4024], ["In", "6c", 0, 0, 0.2433]], "relaxed_in": "r²SCAN", "starting_structure": "a calculated one from the Alexandria database"}, "values": {"mean_charges_e": {"Sr": 1.4, "Mg": 1.57, "Ag": -0.75, "In": 0.02}, "charges_of_unlike_sites_e": {"Ag1": -0.68, "Ag2": -0.82}, "mean_basin_volumes_Å3": {"Sr": 20.5, "Mg": 6.2, "Ag": 25.6, "In": 24.6}}, "ground_state": {"method": "r²SCAN", "program": "our DFT code", "energy_above_hull_meV_per_atom": 83, "magnetic_order": "none"}, "run_times": {"this_property": ["Our DFT code, r²SCAN single point with Bader charges (8 atoms, 578 k-points): 18 s on 4 vCPUs (AMD EPYC)."]}}